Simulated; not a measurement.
{"material": "amorphous SiO₂/largely crystalline HfO₂ with an oxide layer of 50% Mg and 50% Sm", "family": "dipole layers between amorphous silica and largely crystalline hafnia", "design": {"dopant": "Mg", "codopant": "Sm", "share": 50}, "added_cations_1e14_per_cm2": {"Mg": 3.63, "Sm": 3.63}, "method": "Learned potentials made this structure. NEP89 quenched the two films, and PET-MAD relaxed them, and then, with every mass set to 25 u, melted the middle of the stack at 5000 K, held it at 3200 K for 4.5 ps, cooled it to 1400 K in 9 ps and then to 100 K, and relaxed it. r²SCAN in our DFT code at 500 eV (PAW, Γ point, dipole correction) then relaxed it for up to 12 steps, towards 0.12 eV/Å. Atoms tagged 0 stayed where the potentials put them, and those tagged 2 moved as one body. The undoped stacks' and crystalline oxides' values were calculated beforehand in our DFT code, with the same PAW files. A threshold shift is the vacuum step of a blank, which is the same stack with a layer of HfO₂, less this stack's. The learned potential is poor for open 4f shells, so it melted Y in place of Sm, and only the DFT relaxation tells the two apart. There Sm is trivalent, with its 4f electrons held in the core, so their levels are left out of the gap.", "check_against_measurements": "This method missed its check: for six elements, differences between mean shifts were 0.32 V off, where 0.25 was allowed and predicting no change gives 0.44. That supports a large change's direction, and not its size. The other quantities are unchecked. No measured shift was compared for Sm.", "limits": "There is no silicon channel, gate metal or fixed charge, and the layer was put at the interface by hand. The potentials have no explicit long-range electrostatics. PET-MAD's energies favour large dipoles more than r²SCAN's do, so it probably exaggerates differences between layers. The slab's free faces can set its gap. The melt's height is fixed by an assumed volume for each oxide, which the added thickness mostly repeats.", "note": "This is one small glass. Its step scatters from glass to glass by 0.6 to 1.2 V, depending on the layer, so only the mean of many is a prediction. A state's shares are as our DFT code divides it among the atoms, and another division would give other shares.", "caution": "Some of these results are doubtful; see the notes after them.", "zero_of_the_shifts": "The blank only adds HfO₂ to HfO₂, which should shift nothing, yet its vacuum step lies 0.26 ± 0.05 V from that of the stack with no layer, for an unknown cause. So the zero of these shifts is unsure by about that much, and those from the blank were mostly more negative than the measured ones.", "threshold_shift_of_all_cells_V": {"mean": -0.436, "standard_error": 0.072, "cells": 128, "mean_from_the_stack_with_no_layer": -0.172}, "r2SCAN": {"vacuum_step_hafnia_less_silica_eV": -2.123, "slab_gap_eV": 3.972, "highest_filled_state_shares": {"O": 0.94, "Si": 0.03, "Hf": 0.0, "Mg": 0.0, "Sm": 0.02}, "lowest_empty_state_shares": {"O": 0.4, "Si": 0.0, "Hf": 0.6, "Mg": 0.0, "Sm": 0.0}, "threshold_shift_V": 0.479, "largest_force_left_eV_per_angstrom": 0.115, "dopants": {"Mg": {"effective_coordination_number": 4.3, "oxygen_bond_angstrom": 2.027, "share_of_its_oxygens_on_Si": 0.41, "share_of_its_oxygens_on_Hf": 0.65}, "Sm": {"effective_coordination_number": 5.04, "oxygen_bond_angstrom": 2.302, "share_of_its_oxygens_on_Si": 0.69, "share_of_its_oxygens_on_Hf": 0.25}}, "Si_O_Si_bridges": 41, "oxygens_on_one_Si": 14, "O_O_bonds": 0}, "structure_from_the_learned_potentials": {"cell_angstrom": [10.5, 10.5, 29.0], "elements": "O O O O O O Si Si Si O O O Si O Si Si Si Si O O O O O Si O O O Si O O Si O O O Si O O O Si O O Si O O O O O Si Si O Si O O O O O Si O O Si O Si O Si Si Si O O Si O O O O Hf Hf O Hf Hf O O Hf O O O Hf O O O O O O O Hf O Hf O O O O O Hf Hf O O O Hf Hf Hf O Hf O Hf O O O Hf O Hf O O O O O Hf O O O O O Hf O O Hf O Hf O O O Hf O O Hf Hf O O O O Mg Mg Sm Mg Sm O O Sm O O O Sm O Mg O", "tags": "110011000000110100011000011101011011011011000001000010111000010101010111122221121222212121222121212221222112111121121212212111122212111111112212111111111111111111", "positions_angstrom": [[9.184, 6.615, 12.885], [3.29, 5.57, 11.006], [2.245, 6.961, 6.252], [9.739, 0.756, 5.465], [1.402, 1.79, 11.745], [7.613, 10.472, 10.134], [4.377, 3.445, 7.033], [8.325, 4.834, 6.813], [2.793, 5.748, 7.18], [3.972, 4.904, 6.401], [1.731, 2.239, 9.103], [9.006, 8.667, 5.793], [4.616, 8.491, 16.172], [2.306, 9.578, 19.765], [6.05, 4.673, 9.041], [8.156, 0.682, 11.52], [5.438, 9.182, 6.869], [8.047, 7.608, 6.59], [8.058, 1.578, 7.236], [2.792, 0.092, 10.267], [3.786, 8.061, 10.497], [2.16, 9.079, 8.002], [0.265, 2.458, 7.042], [9.608, 6.411, 8.824], [4.755, 3.789, 8.593], [6.813, 3.759, 10.124], [1.376, 6.267, 12.82], [0.092, 2.226, 12.561], [3.973, 8.956, 6.194], [8.025, 4.345, 12.213], [6.451, 1.424, 7.113], [7.002, 1.771, 11.983], [2.957, 4.031, 13.114], [10.213, 9.863, 7.672], [8.151, 5.949, 11.832], [3.743, 2.325, 11.195], [1.187, 9.284, 5.595], [5.548, 6.072, 9.674], [4.049, 2.896, 12.699], [9.506, 5.06, 7.926], [9.082, 6.255, 10.407], [2.826, 5.578, 12.571], [5.422, 9.258, 8.512], [1.712, 4.614, 7.652], [3.032, 2.526, 6.919], [6.487, 8.022, 6.463], [5.645, 2.652, 6.401], [4.009, 6.574, 9.949], [9.346, 2.083, 6.376], [3.34, 6.514, 8.492], [2.411, 8.58, 6.466], [6.914, 4.845, 7.66], [8.555, 9.99, 12.551], [8.411, 7.38, 8.199], [0.396, 9.303, 10.155], [9.434, 1.693, 11.517], [2.4, 1.644, 10.5], [0.404, 7.352, 8.595], [8.251, 6.157, 5.876], [1.647, 2.975, 7.674], [6.047, 0.08, 6.31], [3.724, 9.55, 11.113], [5.942, 1.275, 8.646], [6.832, 3.362, 11.692], [10.173, 9.781, 6.051], [6.062, 10.406, 9.547], [8.738, 3.546, 5.892], [5.218, 10.212, 10.914], [0.667, 8.96, 8.616], [3.807, 6.5, 13.496], [3.337, 9.436, 12.669], [5.473, 3.706, 12.518], [5.258, 4.101, 15.327], [2.158, 4.518, 22.003], [9.156, 4.512, 22.009], [0.407, 0.377, 21.711], [0.412, 7.102, 23.104], [7.255, 3.242, 19.411], [5.638, 9.693, 19.903], [7.41, 5.628, 21.724], [0.084, 2.059, 15.992], [7.41, 0.378, 21.718], [5.661, 5.958, 23.535], [0.391, 3.099, 21.52], [3.908, 1.849, 23.104], [0.697, 3.862, 17.453], [2.157, 0.709, 23.521], [5.971, 1.8, 16.449], [5.655, 3.146, 23.488], [5.521, 4.358, 19.876], [2.167, 8.402, 23.467], [3.926, 8.351, 21.516], [0.403, 1.85, 23.103], [2.088, 1.658, 16.276], [3.916, 7.104, 23.103], [9.284, 9.243, 19.752], [9.162, 8.399, 23.481], [3.953, 1.333, 17.919], [2.162, 5.962, 23.527], [2.15, 3.149, 23.47], [5.662, 9.764, 21.999], [0.494, 3.179, 19.362], [9.158, 0.704, 23.529], [3.911, 0.378, 21.709], [5.666, 8.4, 23.479], [5.943, 0.478, 18.18], [4.157, 2.592, 16.07], [5.661, 4.513, 22.012], [3.25, 9.194, 15.566], [2.038, 0.512, 18.105], [0.076, 6.544, 18.531], [7.182, 3.783, 15.879], [5.653, 0.704, 23.527], [7.375, 9.502, 17.836], [2.094, 4.39, 19.8], [7.406, 1.85, 23.111], [5.698, 7.069, 19.17], [9.157, 9.763, 22.002], [0.586, 9.477, 17.804], [9.165, 5.956, 23.533], [3.916, 3.1, 21.522], [4.731, 6.891, 16.42], [3.914, 5.626, 21.719], [0.664, 8.219, 19.361], [0.064, 3.744, 13.014], [5.665, 1.905, 19.592], [7.65, 5.476, 15.019], [9.149, 3.147, 23.487], [7.404, 3.097, 21.526], [2.16, 9.768, 21.996], [2.121, 1.846, 19.588], [0.408, 5.625, 21.718], [4.178, 8.237, 19.402], [9.412, 0.403, 16.066], [9.127, 10.422, 18.012], [9.153, 3.952, 19.842], [2.572, 7.16, 18.739], [7.891, 1.488, 18.516], [3.895, 2.976, 19.397], [0.112, 1.477, 18.151], [0.406, 8.349, 21.518], [7.414, 7.104, 23.11], [1.588, 5.667, 17.625], [7.416, 8.348, 21.521], [6.744, 6.634, 12.141], [0.08, 1.41, 14.002], [0.314, 8.847, 13.776], [5.308, 5.55, 17.948], [9.59, 10.234, 14.231], [5.876, 6.53, 14.178], [7.222, 8.354, 19.511], [2.077, 7.829, 14.308], [4.123, 1.817, 13.98], [9.178, 3.381, 15.576], [10.067, 8.367, 11.861], [4.641, 9.289, 17.629], [5.641, 8.834, 14.94], [3.8, 4.044, 17.622], [10.023, 5.264, 14.335], [1.211, 6.217, 15.777], [4.322, 10.246, 14.084], [6.997, 4.372, 17.726]]}, "structure_after_r2SCAN": {"cell_angstrom": [10.5, 10.5, 29.0], "elements": "O O O O O O Si Si Si O O O Si O Si Si Si Si O O O O O Si O O O Si O O Si O O O Si O O O Si O O Si O O O O O Si Si O Si O O O O O Si O O Si O Si O Si Si Si O O Si O O O O Hf Hf O Hf Hf O O Hf O O O Hf O O O O O O O Hf O Hf O O O O O Hf Hf O O O Hf Hf Hf O Hf O Hf O O O Hf O Hf O O O O O Hf O O O O O Hf O O Hf O Hf O O O Hf O O Hf Hf O O O O Mg Mg Sm Mg Sm O O Sm O O O Sm O Mg O", "tags": "110011000000110100011000011101011011011011000001000010111000010101010111122221121222212121222121212221222112111121121212212111122212111111112212111111111111111111", "positions_angstrom": [[9.207, 6.652, 12.822], [3.293, 5.59, 10.948], [2.245, 6.961, 6.252], [9.739, 0.756, 5.465], [1.45, 1.743, 11.693], [7.676, 10.529, 10.081], [4.377, 3.445, 7.033], [8.325, 4.834, 6.813], [2.793, 5.748, 7.18], [3.972, 4.904, 6.401], [1.731, 2.239, 9.103], [9.006, 8.667, 5.793], [4.848, 8.844, 15.996], [2.656, 9.909, 19.524], [6.05, 4.673, 9.041], [8.229, 0.783, 11.441], [5.438, 9.182, 6.869], [8.047, 7.608, 6.59], [8.058, 1.578, 7.236], [2.92, 0.138, 10.176], [3.827, 8.08, 10.493], [2.16, 9.079, 8.002], [0.265, 2.458, 7.042], [9.608, 6.411, 8.824], [4.755, 3.789, 8.593], [6.907, 3.777, 10.065], [1.452, 6.479, 12.723], [0.155, 2.37, 12.409], [3.973, 8.956, 6.194], [8.047, 4.37, 12.226], [6.451, 1.424, 7.113], [7.038, 1.82, 11.954], [3.0, 4.169, 13.088], [10.213, 9.863, 7.672], [8.221, 5.95, 11.766], [3.747, 2.427, 11.113], [1.187, 9.284, 5.595], [5.564, 6.078, 9.658], [4.082, 3.061, 12.57], [9.506, 5.06, 7.926], [9.152, 6.193, 10.381], [2.872, 5.716, 12.507], [5.422, 9.258, 8.512], [1.712, 4.614, 7.652], [3.032, 2.526, 6.919], [6.487, 8.022, 6.463], [5.645, 2.652, 6.401], [4.039, 6.596, 9.919], [9.346, 2.083, 6.376], [3.34, 6.514, 8.492], [2.411, 8.58, 6.466], [6.914, 4.845, 7.66], [8.659, 10.128, 12.491], [8.411, 7.38, 8.199], [0.483, 9.415, 10.12], [9.46, 1.854, 11.392], [2.446, 1.656, 10.449], [0.404, 7.352, 8.595], [8.251, 6.157, 5.876], [1.647, 2.975, 7.674], [6.047, 0.08, 6.31], [3.8, 9.59, 11.05], [5.942, 1.275, 8.646], [6.879, 3.408, 11.633], [10.173, 9.781, 6.051], [6.117, 10.406, 9.522], [8.738, 3.546, 5.892], [5.315, 10.207, 10.916], [0.667, 8.96, 8.616], [3.902, 6.624, 13.366], [3.407, 9.575, 12.609], [5.493, 3.846, 12.341], [5.487, 4.391, 15.104], [2.508, 4.855, 21.753], [9.505, 4.849, 21.759], [0.756, 0.714, 21.461], [0.761, 7.439, 22.854], [7.588, 3.562, 19.173], [5.988, 10.032, 19.673], [7.759, 5.964, 21.474], [0.33, 2.27, 15.785], [7.759, 0.715, 21.468], [6.01, 6.295, 23.285], [0.74, 3.436, 21.27], [4.257, 2.186, 22.854], [1.002, 4.152, 17.241], [2.506, 1.046, 23.271], [6.236, 2.082, 16.178], [6.004, 3.483, 23.238], [5.843, 4.69, 19.636], [2.516, 8.739, 23.217], [4.275, 8.688, 21.266], [0.752, 2.187, 22.853], [2.347, 1.97, 16.063], [4.266, 7.441, 22.854], [9.624, 9.519, 19.542], [9.512, 8.736, 23.231], [4.264, 1.67, 17.678], [2.512, 6.299, 23.277], [2.499, 3.486, 23.22], [6.011, 10.101, 21.75], [0.808, 3.473, 19.117], [9.508, 1.041, 23.279], [4.26, 0.715, 21.459], [6.016, 8.737, 23.229], [6.275, 0.814, 17.938], [4.39, 2.874, 15.847], [6.01, 4.85, 21.762], [3.489, 9.632, 15.49], [2.364, 0.809, 17.876], [0.482, 6.802, 18.347], [7.42, 4.001, 15.667], [6.002, 1.04, 23.277], [7.697, 9.817, 17.616], [2.424, 4.706, 19.56], [7.755, 2.187, 22.861], [6.046, 7.394, 18.939], [9.507, 10.1, 21.752], [0.92, 9.764, 17.577], [9.514, 6.293, 23.283], [4.265, 3.436, 21.273], [4.865, 7.244, 16.278], [4.263, 5.963, 21.469], [1.031, 8.495, 19.119], [0.194, 3.898, 12.829], [5.986, 2.239, 19.348], [7.888, 5.73, 14.954], [9.498, 3.484, 23.237], [7.753, 3.434, 21.276], [2.509, 10.105, 21.746], [2.453, 2.167, 19.344], [0.757, 5.962, 21.468], [4.533, 8.567, 19.173], [9.656, 0.646, 15.932], [9.444, 10.717, 17.859], [9.482, 4.271, 19.598], [2.935, 7.473, 18.568], [8.207, 1.811, 18.287], [4.216, 3.295, 19.162], [0.42, 1.754, 17.964], [0.755, 8.686, 21.268], [7.763, 7.441, 22.86], [2.039, 5.885, 17.49], [7.765, 8.685, 21.271], [6.835, 6.697, 11.941], [0.149, 1.572, 13.854], [0.341, 8.929, 13.855], [5.623, 5.862, 17.756], [9.673, 10.397, 14.154], [6.04, 6.72, 14.039], [7.56, 8.667, 19.273], [2.302, 8.115, 14.28], [4.269, 2.016, 13.85], [9.4, 3.576, 15.464], [10.199, 8.397, 11.852], [4.993, 9.636, 17.432], [5.824, 9.114, 14.717], [4.043, 4.401, 17.406], [10.292, 5.489, 14.311], [1.602, 6.408, 15.669], [4.525, 10.503, 13.871], [7.247, 4.632, 17.493]]}, "notes_on_the_results": {"known_limit": "Where our DFT code holds a lanthanide's 4f shell in the core, it uses pslibrary's PAW files with an added f projector. That projector was set by agreement with VASP, so a repeat in VASP isn't wholly independent. "}, "run_times": ["melt and quench of 2 cells with the learned potential PET-MAD, 64 runs (162 atoms): 2,073 to 5,385 s each on 4 vCPUs (AMD EPYC, Intel Xeon).", "r²SCAN relaxation in our DFT code, 128 runs (162 atoms): 126 to 837 s each on 16 vCPUs (AMD EPYC, Intel Xeon).", "HSE06 single point in our DFT code, 4 runs (162 atoms): 454 to 574 s each on 16 vCPUs (AMD EPYC)."]}